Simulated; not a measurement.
{"formula": "KCuPO4", "space_group": "Cmce", "property": "band gap", "method": {"name": "HSE06, without phonons or spin–orbit coupling", "program": "dft", "known_error": "In our tests on nine magnetic oxides of copper, HSE06's gap was always wider than the measured one, by 1.4 eV on average."}, "notes": ["Excitations within a partly filled d shell can absorb light far below this gap.", "Coordinates of k are in the reciprocal axes of the conventional cell.", "The remaining notes are on the crystal's structure and ground state.", "r²SCAN can choose the wrong magnetic order, or give one to a crystal that really has none."], "structure": {"cell": {"a": 7.022, "b": 6.51, "c": 17.834}, "sites": [["K", "8f", 0, 0.0137, 0.1715], ["Cu", "8c", 0.25, 0.25, 0], ["P", "8f", 0, 0.015, 0.3941], ["O", "8f", 0, 0.0969, 0.3156], ["O", "8f", 0, 0.1952, 0.4547], ["O", "16g", 0.1817, 0.1137, 0.5908]], "relaxed_in": "r²SCAN", "starting_structure": "a calculated one from the Materials Cloud three-dimensional crystals database, as copied in the data set Massive Atomic Diversity"}, "values": {"band_gap_eV": 3.97, "gap_type": "indirect", "least_direct_gap_eV": 4.05, "least_direct_gap_at": "zone-boundary point k = (0.5, 0.5, 0)", "sizes_of_the_largest_moments_within_atomic_spheres_μB": {"Cu": 0.74}}, "ground_state": {"method": "r²SCAN", "program": "dft", "energy_above_hull_meV_per_atom": 0, "band_gap_eV": 1.74, "magnetic_order": "antiferromagnetic"}, "run_times": {"this_property": ["HSE06 single point with band energies (28 atoms, 30 k-points, bands at 8 k-points, spin-polarised): 2.2 min on 16 vCPUs (AMD EPYC)."]}}